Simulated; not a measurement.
{"formula": "Rb3AgO3", "space_group": "P-1", "property": "spin–orbit splittings at the band edges", "method": {"name": "r²SCAN with spin–orbit coupling", "program": "dft", "known_error": "In our tests on 11 semiconductors with no atom heavier than tellurium, r²SCAN's split-off energies were typically 5% under the measured ones (in Carrier and Wei, arXiv:cond-mat/0403409), while its gaps are usually too narrow, and its spin splittings have had only one test against measurement (Sakano et al., arXiv:1205.3005)."}, "notes": ["The bands, and so the gap, were made self-consistent with spin–orbit coupling, with no atom moved.", "The crystal has an inversion, which with time reversal keeps every level twofold, so no band's spins are split.", "Coordinates of k are in the reciprocal axes of the conventional cell.", "The remaining notes are on the crystal's structure and ground state.", "In our tests on oxides and fluorides of Cu or Ag that is beyond divalent, the gap in r²SCAN was typically 45 to 65% narrower than HSE06's, which may itself be too wide."], "structure": {"cell": {"a": 6.491, "b": 7.008, "c": 7.08, "alpha": 79.78, "beta": 89.48, "gamma": 66.44}, "sites": [["Rb", "2i", 0.1944, 0.4719, 0.161], ["Rb", "2i", 0.1958, 0.0904, 0.5645], ["Rb", "2i", 0.2657, 0.9471, 0.0838], ["Ag", "2i", 0.3337, 0.5152, 0.6632], ["O", "2i", 0.1158, 0.7481, 0.7846], ["O", "2i", 0.2717, 0.2928, 0.8408], ["O", "2i", 0.4369, 0.7107, 0.4691]], "relaxed_in": "r²SCAN", "starting_structure": "a guess, made by putting other elements into another crystal's structure, and relaxing or resizing it with learned potentials"}, "values": {"r²SCAN_gap_without_the_coupling_eV": 1.65, "r²SCAN_gap_with_the_coupling_eV": 1.65, "valence_top_at": "near k = (0.42, 0.54, −0.13)", "conduction_bottom_at": "Γ", "valence_spin_splitting_meV": 0, "valence_spin_splitting_coefficient_α_eV_Å": 0, "conduction_spin_splitting_meV": 0, "conduction_spin_splitting_coefficient_α_eV_Å": 0}, "ground_state": {"method": "r²SCAN", "program": "dft", "energy_above_hull_meV_per_atom": 0, "magnetic_order": "none"}, "notes_on_the_results": {"notes": ["Without the coupling, neither edge is a threefold level that lies clear of the other bands, so no split-off energy is given."]}, "run_times": {"this_property": ["r²SCAN+SOC single point with band energies (14 atoms, 36 k-points, with a search for the band edges over many further k-points): 9 s on 16 vCPUs (AMD EPYC)."]}}